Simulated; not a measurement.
{"formula": "MgNi3C", "space_group": "Pm-3m", "property": "sound speeds, the Debye temperature, and rough estimates of the thermal conductivity", "method": {"name": "Christoffel's equation for sound, starting from the crystal as relaxed in r²SCAN+D4", "program": "dft", "in_general": "The elastic constants, from strained cells in the ground state's own method, give the speeds and the Debye temperature. Cahill's model gives the conductivity of a glass, and Slack's formula a rough one for the crystal, with no scattering calculated and the anharmonicity guessed from Poisson's ratio. In our test on 51 measured crystals, with r²SCAN's elastic constants, Slack's was typically off by a factor of 2.6, either way. The ground state's own program gives the stresses. Our own scripts fit the elastic constants to them, and apply the published formulas."}, "caution": "Some of these results are doubtful; see the notes after them.", "structure": {"cell": {"a": 3.774}, "sites": [["Mg", "1a", 0, 0, 0], ["Ni", "3c", 0, 0.5, 0.5], ["C", "1b", 0.5, 0.5, 0.5]], "relaxed_in": "r²SCAN+D4", "starting_structure": "a calculated one from the Materials Project"}, "values": {"longitudinal_sound_speed_of_a_polycrystal_in_km/s": null, "shear_sound_speed_of_a_polycrystal_in_km/s": null, "Debye_mean_of_the_sound_speeds_in_km/s": null, "highest_sound_speed_in_any_direction_in_km/s": null, "lowest_sound_speed_in_any_direction_in_km/s": null, "acoustic_impedance_of_a_polycrystal_in_MRayl": null, "Debye_temperature_from_the_elastic_constants_in_K": null, "least_lattice_thermal_conductivity_at_300_K_by_Cahill's_model_in_W/(m_K)": null, "lattice_thermal_conductivity_at_300_K_by_Slack's_formula_in_W/(m_K)": null}, "notes_on_the_results": {"notes": ["Sound, from the elastic constants by the DFT code's r²SCAN+D4: not settled. A strained cell lies 0.9 meV per atom lower than it would if its stress were linear in the strain, so the stresses give no reliable elastic constants. That can happen where a strain lets an open shell's orbitals or spins settle into another state, or where the crystal is near an instability."]}, "run_times": {"this_calculation": ["r²SCAN+D4 relaxation in a fixed cell for the elastic constants, 3 runs (5 atoms, 18×18×18 k-mesh, spin-polarised, 1 step): 21 to 67 s each on 16 vCPUs (AMD EPYC), summing to 2.4 min.", "dftd4, D4 dispersion coefficients under strain (5 atoms): 1 s on 4 vCPUs (AMD EPYC).", "Together these used 38 vCPU-minutes."]}}